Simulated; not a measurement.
{"title": "H₂O replacing Br on (*Si)₃SiBr, on Si(111), with one Br on each top Si atom", "sort": "exchange of an end group", "process": "chemical etching, by neutral molecules or atoms in a vacuum, with no ions, light or solvent", "equation": "(*Si)₃SiBr + H₂O(g) → (*Si)₃Si(OH) + HBr(g)", "notation": "A star marks an atom that is bound to the rest of the solid, a dot a dangling bond, and (g) one molecule or atom in the gas.", "surface": "Si(111), with one Br on each top Si atom. It was made from the H-ended face, with Br in place of each H.", "molecules": ["H₂O, water"], "series": [{"series": "A molecule breaks one of a surface atom's bonds (the proton's relay: none; the surface: Si(111), with one Br on each top Si atom; the site: 1; the bond: to Br; the atom's end groups: Br; the atom's bonds to the solid: 3)", "what_changes": "the etchant", "here": "H₂O"}, {"series": "A molecule breaks one of a surface atom's bonds (the etchant: H₂O; the surface: Si(111), with one Br on each top Si atom; the site: 1; the bond: to Br; the atom's end groups: Br; the atom's bonds to the solid: 3)", "what_changes": "the proton's relay", "here": "none"}, {"series": "A molecule breaks one of a surface atom's bonds (the etchant: H₂O; the proton's relay: none; the atom's end groups: Br; the atom's bonds to the solid: 3; the kind of bond: an end group's)", "what_changes": "the surface and its site", "here": "Si(111), with one Br on each top Si atom; site 1; (*Si)₃SiBr; bond to Br"}, {"series": "A molecule breaks one of a surface atom's bonds (the etchant: H₂O; the proton's relay: none; the surface: Si(111), with one X on each top Si atom; the site: 1; the bond: to X; the atom's end groups: X; the atom's bonds to the solid: 3)", "what_changes": "the halogen X", "here": "Br"}], "method": {"slab": "The slab was cut from the bulk crystal, with 3 bilayers and an H-capped back. The lowest bilayer and its H are held. For this record DFT relaxed all but the 27 held atoms of the slab's 72 (Si₅₄H₉Br₉), in a periodic cell of 11.53 by 11.53 Å at 120° (1.15 nm²) that is 27.5 Å high. The cell's sides and the held atoms' places were set beforehand, with our DFT code, another plane-wave PAW code.", "dft": "Plane-wave PAW DFT in VASP 6.6.1, with a cutoff of 500 eV, a 2×2 mesh of k-points shifted from Γ by 0.5 and 0.5 of a step, Gaussian smearing of 0.01 eV and a dipole correction. Each gas is one molecule in a box, at the same cutoff. The PAW datasets are VASP's Br_GW, H_GW, O_GW_new and Si, whose projectors are applied in real space on slabs. Structures were converged on r²SCAN+rVV10's own forces, to 0.03 eV/Å unless a doubt says otherwise, by our optimiser, in which a learned potential only chooses the next point. Each energy is then a single point from a fresh start, with its total moment held at a whole number. Where a closed shell on a slab had orbitals that polarise easily, or a narrow gap, a start with opposed moments was tried too, and a triplet if that won, if the gap was narrow or, in r²SCAN+rVV10, if one atom had filled and empty levels close together. A molecule with a small gap was tried at other total moments. Other methods began from r²SCAN+rVV10's moments, and on a slab kept an open shell's total. The lowest state is given, and that search can miss a lower one. The values in HSE06-D3(BJ), rev-vdW-DF2 and RPBE are such single points on r²SCAN+rVV10's structures, and not those methods' own minima or saddles. RPBE has no dispersion term, so can put a state that dispersion binds, as it does a large adsorbed molecule, far too high. Short launches in RPBE start each run, seed its spins, and print the charges of r²SCAN+rVV10's orbitals, which they then hold still. Their energies and forces, of which VASP can warn, aren't used. HSE06's exact exchange is on VASP's coarser grid (PRECFOCK = Fast), which by an estimate puts about 1% of such cases off by 0.02 to 0.05 eV, or over 10% of a small value.", "search": "Paths were searched with the potential PET-MAD (PET-MAD-S 1.6, learned from r²SCAN without spin), with D3(BJ) added. From 1 choice of reacting atoms it relaxed 100 poses with the bonds half made, tried to climb from 8 of them to saddles, and drove the bonds from 10 other starts, and found 18 paths, repeats included. 3 of the lowest paths were then tried in DFT. The record gives one that runs downhill from the gas if there is one, and otherwise the lowest, preferring those without side reactions. Each saddle has a negative curvature in DFT, and was followed down on both sides. A lower path, or another reaction altogether, may exist. Any barrier between the gas and the path's start wasn't searched for in DFT. Beside those counts, a second search from 26 new starts, with another learned potential, offered DFT one further path. The path that is given came from it. The lowest product was also sought by a second search, from new starts.", "clusters": "A value “on a cluster” is the slab's in HSE06-D3(BJ), plus the named method's less HSE06-D3(BJ)'s on H11BrOSi4, which is cut from each structure around the reacting atoms, with H on its 9 cut bonds. A gas is its own cluster. Those runs are PySCF's, all-electron and scalar-relativistic (X2C), with density fitting and no counterpoise correction. The functionals are in x2c-TZVPPall with added diffuse functions, and the VV10 and rVV10 terms are evaluated on densities that were converged without them. CCSD(T) is on restricted Hartree–Fock orbitals in x2c-TZVPPall, with a frozen core, and without the empty natural orbitals that MP2 and HSE06 hardly fill. MP2 adds those orbitals and the step to x2c-QZVPPall with diffuse functions, without extrapolating. Whatever the cluster leaves out, such as most of a molecule's binding by dispersion, stays the hybrid's. As a test of the cut, the change from r²SCAN+rVV10 to HSE06-D3(BJ) in the barrier differs by 0.00 eV between cluster and slab, or 0% of that value. In six steps of deposition, ωB97M-V's values on a cluster lay a mean 0.07 eV (6%) from its values on the whole slab in our DFT code, mostly binding more, and 0.19 eV (25%) for one adsorption.", "zero_point_terms": "They are harmonic, from the vibrations of 8 atoms at and around the reacting bonds, with all the others held. DFT's are from central differences of 0.03 Å, which soften the turning of an X–H, so that a free H₂'s or HF's reads up to about 200i cm⁻¹. "}, "known_errors": ["Where 17 saddles from the same search were set against experiments, mostly for small molecules on silicon and metals, r²SCAN+rVV10's energy from the gas was off by 0.38 eV on average (70% of their mean size), and too low in 16. Against seven measured activation energies of eliminations from silanes, halodisilanes and germanes in the gas, r²SCAN+rVV10 with zero-point terms was off by 0.18 eV on average (8%), and missed our mark on the changes between like reactions (0.28 eV off, or about 100% of their mean size). On those molecules ωB97M-V (7%) and CCSD(T) (5%) met our marks. The highest step of one atom's removal didn't predict the measured activation energies of eight whole etches of Si and SiO₂, and missed our mark. Three of those, all by halogens or their atoms, had a stage for which no path to a stable product was found, and the other five were off by 0.8 eV on average (about 80%). These checks, and any counts of repeated searches, are from calculations in our DFT code, another code. The quickest 26 of 28 steps that were searched afresh in both codes had the same sort of outcome, though in one a search found only a part of the path. Their r²SCAN+rVV10 barriers and other energies differed by a mean 0.018 eV (under 2%), and by at most 0.05 eV but for two reaction energies (0.13 and 0.28 eV), whose searches probably found different products. The other 2 weren't compared.", "In a random 44 steps with a whole barrier, a harder search from another seed moved that by a mean 0.04 eV (3%), and lowered no highest saddle by over 0.05 eV, but in two it found only a barrier 0.3 or 0.5 eV (5 or 48%) higher. Of eight with a partial or stray path, it lowered one by 1.05 eV (75% of those barriers' mean). Of 11 with no barrier, it gave a saddle in one. ", "Energies are electronic ones, extrapolated to no smearing, with no zero-point, thermal or entropy terms and no spin–orbit coupling. They hold for this slab and coverage, and the slab's size wasn't varied for this case."], "doubts": ["Some of these results are doubtful; see the notes after them."], "reacting_bonds": {"mechanism_searched": "The reacting Si atom gains OH, and the Br atom from which it parts gains H.", "site_and_mechanism": "directly", "bonds_to_form": ["Si46–O73", "Br64–H74"], "bonds_to_break": ["O73–H74", "Si46–Br64"]}, "outcome": "One saddle was found on the path.", "values": [{"quantity": "barrier", "definition": "The energy of the saddle less that of the adsorbed complex. The path itself starts 1.23 eV above the latter, and no barrier between those two was calculated.", "eV": {"r²SCAN+rVV10": 1.6, "CCSD(T) on a cluster": 1.81, "HSE06-D3(BJ)": 1.68, "rev-vdW-DF2": 1.5, "RPBE": 2.07, "ωB97M-V on a cluster": 1.7}, "agreement": "The slab's 3 methods with dispersion span 0.18 eV, or 11% of r²SCAN+rVV10's value.", "zero_point_term_to_add_eV": {"r²SCAN+rVV10": 0.0}}, {"quantity": "saddle's energy from the gas", "definition": "The energy of the saddle less that of the reactants apart. It's negative where the saddle lies below the gas's level.", "eV": {"r²SCAN+rVV10": 1.42, "CCSD(T) on a cluster": 1.67, "HSE06-D3(BJ)": 1.54, "rev-vdW-DF2": 1.35, "RPBE": 2.1, "ωB97M-V on a cluster": 1.56}, "agreement": "The slab's 3 methods with dispersion agree on the sign, and span 0.19 eV, or 13% of r²SCAN+rVV10's value. RPBE, without dispersion, has the same sign as r²SCAN+rVV10.", "zero_point_term_to_add_eV": {"r²SCAN+rVV10": 0.03}}, {"quantity": "reverse barrier", "definition": "The energy of the saddle less that of the path's end.", "eV": {"r²SCAN+rVV10": 1.67, "CCSD(T) on a cluster": 1.8, "HSE06-D3(BJ)": 1.61, "rev-vdW-DF2": 1.53, "RPBE": 2.21, "ωB97M-V on a cluster": 1.69}, "agreement": "The slab's 3 methods with dispersion span 0.14 eV, or 8% of r²SCAN+rVV10's value.", "zero_point_term_to_add_eV": {"r²SCAN+rVV10": 0.06}}, {"quantity": "adsorption energy", "definition": "The energy of the adsorbed complex less that of the reactants apart. It's negative where the gas binds, before it reacts. Only places near the reacting sites were searched.", "eV": {"r²SCAN+rVV10": -0.17, "CCSD(T) on a cluster": -0.14, "HSE06-D3(BJ)": -0.15, "rev-vdW-DF2": -0.15, "RPBE": 0.03, "ωB97M-V on a cluster": -0.14}, "agreement": "The slab's 3 methods with dispersion agree on the sign, and span 0.02 eV, or 12% of r²SCAN+rVV10's value.", "zero_point_term_to_add_eV": {"r²SCAN+rVV10": 0.03}}, {"quantity": "reaction energy", "definition": "The energy of the products apart less that of the reactants apart. It's negative where the step releases energy. The surface after was relaxed from this path's end, and may not be in its lowest form.", "eV": {"r²SCAN+rVV10": 0.06, "CCSD(T) on a cluster": 0.18, "HSE06-D3(BJ)": 0.27, "rev-vdW-DF2": 0.13, "RPBE": -0.11, "ωB97M-V on a cluster": 0.18}, "agreement": "The slab's 3 methods with dispersion agree on the sign, and span 0.21 eV. RPBE, without dispersion, has the opposite sign to r²SCAN+rVV10.", "zero_point_term_to_add_eV": {"r²SCAN+rVV10": -0.07}}, {"quantity": "reaction energy before anything leaves", "definition": "The energy of the path's end less that of the reactants apart.", "eV": {"r²SCAN+rVV10": -0.24, "CCSD(T) on a cluster": -0.13, "HSE06-D3(BJ)": -0.07, "rev-vdW-DF2": -0.18, "RPBE": -0.12, "ωB97M-V on a cluster": -0.13}, "agreement": "The slab's 3 methods with dispersion agree on the sign, and span 0.17 eV, or 71% of r²SCAN+rVV10's value. RPBE, without dispersion, has the same sign as r²SCAN+rVV10.", "zero_point_term_to_add_eV": {"r²SCAN+rVV10": -0.03}}, {"quantity": "desorption energy of what leaves", "definition": "The energy of the products apart less that of the path's end. It includes the surface's relaxation afterwards, and no barrier to it was searched for.", "eV": {"r²SCAN+rVV10": 0.31, "CCSD(T) on a cluster": 0.31, "HSE06-D3(BJ)": 0.34, "rev-vdW-DF2": 0.31, "RPBE": 0.01, "ωB97M-V on a cluster": 0.31}, "agreement": "The slab's 3 methods with dispersion agree on the sign, and span 0.03 eV, or 10% of r²SCAN+rVV10's value.", "zero_point_term_to_add_eV": {"r²SCAN+rVV10": -0.04}}], "rate_constants": {"about": "log₁₀ of rates in s⁻¹ over one saddle at one site, by harmonic transition-state theory. Each takes its method's energies, and r²SCAN+rVV10's quantum vibrations of the atoms that the zero-point terms cover, with those under 50 cm⁻¹ raised to that. The spread is that of the methods with dispersion. It isn't the whole error, since tunnelling, other paths, anharmonic motion and the other atoms' entropy are left out. None is given where a barrier is too low for the theory, or from a molecule that the method binds by under 3kT. They haven't been checked against measurements, and aren't rates of growth or etching.", "tables": [{"of": "From the gas over the saddle. It's for a free site and an ideal gas at 1 Torr, and holds while adsorbed molecules mostly desorb again. None is given where they would mostly fill the site.", "rates": [{"celsius": 25, "log10_per_second": {"r²SCAN+rVV10": -22.6, "CCSD(T) on a cluster": -26.8, "HSE06-D3(BJ)": -24.5, "rev-vdW-DF2": -21.4, "RPBE": -34.0, "ωB97M-V on a cluster": -24.9}, "spread_in_decades": 5.4}, {"celsius": 250, "log10_per_second": {"r²SCAN+rVV10": -12.3, "CCSD(T) on a cluster": -14.7, "HSE06-D3(BJ)": -13.4, "rev-vdW-DF2": -11.7, "RPBE": -18.8, "ωB97M-V on a cluster": -13.6}, "spread_in_decades": 3.0}, {"celsius": 600, "log10_per_second": {"r²SCAN+rVV10": -6.8, "CCSD(T) on a cluster": -8.2, "HSE06-D3(BJ)": -7.4, "rev-vdW-DF2": -6.4, "RPBE": -10.6, "ωB97M-V on a cluster": -7.5}, "spread_in_decades": 1.8}]}, {"of": "From the adsorbed complex over the saddle. The molecule can desorb instead, so this doesn't rank gases by how readily they react.", "rates": [{"celsius": 25, "log10_per_second": {"r²SCAN+rVV10": -16.9, "CCSD(T) on a cluster": -20.5, "HSE06-D3(BJ)": -18.4, "rev-vdW-DF2": -15.3, "RPBE": null, "ωB97M-V on a cluster": -18.7}, "spread_in_decades": 5.2}, {"celsius": 250, "log10_per_second": {"r²SCAN+rVV10": -5.8, "CCSD(T) on a cluster": null, "HSE06-D3(BJ)": null, "rev-vdW-DF2": null, "RPBE": null, "ωB97M-V on a cluster": null}}]}, {"of": "Backwards from the path's end over the saddle. The molecule can desorb instead, so this doesn't rank gases by how readily they react.", "rates": [{"celsius": 25, "log10_per_second": {"r²SCAN+rVV10": -17.8, "CCSD(T) on a cluster": -20.0, "HSE06-D3(BJ)": -16.8, "rev-vdW-DF2": -15.5, "RPBE": null, "ωB97M-V on a cluster": -18.1}, "spread_in_decades": 4.5}, {"celsius": 250, "log10_per_second": {"r²SCAN+rVV10": -5.5, "CCSD(T) on a cluster": -6.7, "HSE06-D3(BJ)": -4.9, "rev-vdW-DF2": -4.2, "RPBE": null, "ωB97M-V on a cluster": -5.7}, "spread_in_decades": 2.5}, {"celsius": 600, "log10_per_second": {"r²SCAN+rVV10": 1.0, "CCSD(T) on a cluster": 0.2, "HSE06-D3(BJ)": 1.3, "rev-vdW-DF2": 1.7, "RPBE": null, "ωB97M-V on a cluster": 0.8}, "spread_in_decades": 1.5}]}]}, "notes": ["A separate search over sites and conformers found no product of this equation alone that lies more than 0.05 eV below this path's."], "states": {"about": "All of these are r²SCAN+rVV10's, unless a key names another method. An atom's number is its place in the cell, and a bonded neighbour is any atom within about 1.3 times the sum of the covalent radii, which at a saddle can be a mere contact. Energies count from the surface before the step, with any arriving gas far away. An imaginary wavenumber is from DFT's curvature along a direction that the optimiser's model gave, so its size is roughly a lower limit. Stiff vibrations are the harmonic ones above 1300 cm⁻¹, of the atoms around the reacting bonds alone. A slab's gap and edges are those of the whole thin slab at its k-points, surface states and underside included, so they aren't the material's own. Those points omit Γ, so they can overstate even the slab's gap, and serve only to compare states. Where a molecule has no bound empty level, its LUMO is a state of its box. The dipole is the whole cell's, and is positive where its positive end is on top. Bader's charges are left out where their basins were doubtful, and on a slab with covalent bonds between like atoms, where their signs can mislead. Hirshfeld's are on another scale, and are usually several times smaller. ", "in_order": [{"state": "the surface before the step", "is": "a minimum", "lengths_Å": {"Si46–Br64": 2.22}, "bonded_neighbours_Å": {"Si46": "Br64 2.22, Si37 2.35, Si45 2.35, Si43 2.35", "Br64": "Si46 2.22"}, "hirshfeld_charges_e": {"Si46": 0.07, "Br64": -0.06}, "gap_eV": {"r²SCAN+rVV10": 1.28, "HSE06-D3(BJ)": 1.71}, "band_edges_from_the_vacuum_eV": {"r²SCAN+rVV10": {"highest_filled": -5.68, "lowest_empty": -4.4}, "HSE06-D3(BJ)": {"highest_filled": -6.01, "lowest_empty": -4.29}}, "dipole_e_Å": -0.48}, {"state": "the arriving gas", "is": "a molecule of H₂O", "lengths_Å": {"O73–H74": 0.96}, "stiff_vibrations_per_cm": [1629, 3778, 3882], "bonded_neighbours_Å": {"O73": "H74 0.96, H75 0.96", "H74": "O73 0.96"}, "hirshfeld_charges_e": {"O73": -0.31, "H74": 0.15}, "homo_lumo_gap_eV": {"r²SCAN+rVV10": 7.19, "HSE06-D3(BJ)": 7.95}}, {"state": "the adsorbed complex", "is": "a minimum off the path, the lowest that was found with the gas whole, which may lie at another site", "energy_eV": -0.17, "lengths_Å": {"O73–H74": 0.96, "H75–Br64": 2.82, "H75–Br70": 2.82}, "stiff_vibrations_per_cm": [1623, 3746, 3852], "bonded_neighbours_Å": {"Br64": "Si46 2.23", "Br70": "Si52 2.23", "O73": "H74 0.96, H75 0.96", "H74": "O73 0.96", "H75": "O73 0.96"}, "hirshfeld_charges_e": {"Br64": -0.04, "Br70": -0.05, "O73": -0.32, "H74": 0.15, "H75": 0.09}, "gap_eV": {"r²SCAN+rVV10": 1.28, "HSE06-D3(BJ)": 1.72}, "dipole_e_Å": -0.66}, {"state": "the path's start", "is": "a minimum", "energy_eV": 1.06, "lengths_Å": {"Si46–O73": 2.07, "Br64–H74": 2.83, "O73–H74": 0.98, "Si46–Br64": 2.29}}, {"state": "the saddle", "is": "a saddle", "energy_eV": 1.42, "lengths_Å": {"Si46–O73": 1.82, "Br64–H74": 1.89, "O73–H74": 1.03, "Si46–Br64": 2.84}, "angles_deg": {"H74–O73–Si46": 104, "Br64–Si46–O73": 67, "O73–H74–Br64": 134, "Si46–Br64–H74": 53}, "stiff_vibrations_per_cm": [1503, 2525, 2979], "bonded_neighbours_Å": {"Si46": "O73 1.82, Si45 2.36, Si43 2.37, Si37 2.38, Br64 2.84", "Br64": "Si46 2.84", "O73": "H75 1.00, H74 1.03, Si46 1.82", "H74": "O73 1.03"}, "hirshfeld_charges_e": {"Si46": 0.15, "Br64": -0.21, "O73": -0.17, "H74": 0.09}, "gap_eV": {"r²SCAN+rVV10": 1.26, "HSE06-D3(BJ)": 1.7}, "dipole_e_Å": -0.53}, {"state": "the path's end", "is": "a minimum", "energy_eV": -0.24, "lengths_Å": {"Si46–O73": 1.66, "Br64–H74": 1.43, "O73–H74": 1.97, "Si46–Br64": 4.92}, "stiff_vibrations_per_cm": [2478, 3684], "bonded_neighbours_Å": {"Si46": "O73 1.66, Si43 2.35, Si37 2.35, Si45 2.36", "Br64": "H74 1.43", "O73": "H75 0.97, Si46 1.66", "H74": "Br64 1.43"}, "hirshfeld_charges_e": {"Si46": 0.16, "Br64": -0.12, "O73": -0.27, "H74": 0.05}, "gap_eV": {"r²SCAN+rVV10": 1.29, "HSE06-D3(BJ)": 1.73}, "dipole_e_Å": -0.69}, {"state": "the surface after the step", "is": "a minimum", "lengths_Å": {"Si46–O73": 1.64}, "stiff_vibrations_per_cm": [3741], "bonded_neighbours_Å": {"Si46": "O73 1.64, Si43 2.35, Si37 2.35, Si45 2.36", "O73": "H75 0.97, Si46 1.64"}, "hirshfeld_charges_e": {"Si46": 0.16, "O73": -0.29}, "gap_eV": {"r²SCAN+rVV10": 1.29, "HSE06-D3(BJ)": 1.72}, "band_edges_from_the_vacuum_eV": {"r²SCAN+rVV10": {"highest_filled": -5.65, "lowest_empty": -4.37}, "HSE06-D3(BJ)": {"highest_filled": -5.98, "lowest_empty": -4.26}}, "dipole_e_Å": -0.46}, {"state": "the leaving gas", "is": "a molecule of HBr", "lengths_Å": {"Br64–H74": 1.42}, "stiff_vibrations_per_cm": [2651], "bonded_neighbours_Å": {"Br64": "H74 1.42", "H74": "Br64 1.42"}, "hirshfeld_charges_e": {"Br64": -0.08, "H74": 0.08}, "homo_lumo_gap_eV": {"r²SCAN+rVV10": 6.77, "HSE06-D3(BJ)": 7.3}}]}, "structures": {"about": "Positions in Å of the reacting groups and the atoms that hold them, with the vacuum along +z. The minima and saddles are r²SCAN+rVV10's. The slab is periodic in its plane, so two bonded atoms may be printed a cell apart.", "the path's start": "Si37 5.68 5.49 13.80; Si43 1.92 5.55 13.79; Si45 3.84 2.22 13.79; Si46 3.77 4.39 14.75; Br64 4.55 4.84 16.85; O73 2.30 3.53 15.92; H74 2.60 2.81 16.52; H75 1.79 4.14 16.50", "the saddle": "Si37 5.70 5.52 13.92; Si43 1.92 5.55 13.73; Si45 3.85 2.22 13.76; Si46 3.75 4.39 14.68; Br64 4.94 4.84 17.22; O73 2.75 3.75 16.06; H74 3.37 3.86 16.88; H75 1.85 4.15 16.31", "the path's end": "Si37 5.75 5.54 13.78; Si43 1.93 5.55 13.73; Si45 3.84 2.23 13.75; Si46 3.82 4.44 14.57; Br64 4.82 4.33 19.38; O73 3.79 4.48 16.22; H74 4.74 4.39 17.95; H75 2.91 4.40 16.63"}, "notes_on_the_results": {"doubts": ["The path's start lies 1.23 eV above the adsorbed complex. No path up to it was converged, so a higher saddle may lie there."]}, "run_times": ["search for the step's paths with the learned potential PET-MAD and D3(BJ) (75 atoms): 1,757 s on 16 vCPUs (AMD EPYC).", "starts for a second search with the learned potential PET-MAD and D3(BJ) (75 atoms): 214 s on 8 vCPUs (AMD EPYC).", "searches for saddles and their ends with a learned potential, and not DFT (75 atoms): 60 s on one shared H100.", "single points on a second search's paths with the learned potential PET-MAD and D3(BJ) (75 atoms): 42 s on 4 vCPUs (Intel Xeon).", "search for the lowest product with the learned potential PET-MAD and D3(BJ) (75 atoms): 99 s on 16 vCPUs (AMD EPYC).", "first guesses at the step's saddles with the learned potential PET-MAD and D3(BJ) (75 atoms): 257 s on 16 vCPUs (AMD EPYC).", "relaxations with a learned potential, and not DFT (73 atoms): 20 s on one shared H100.", "checks of the proposed structures with the learned potential PET-MAD and D3(BJ) (75 atoms): 19 s on 8 vCPUs (Intel Xeon).", "single points of a molecule or a capped cluster in HSE06-D3(BJ), ωB97M-V, r²SCAN+rVV10, in a triple-zeta basis, in PySCF, 7 runs (2 to 17 atoms): 10 to 155 s each on 8 vCPUs (AMD EPYC, Intel Xeon).", "CCSD(T) of a molecule or a capped cluster in a triple-zeta basis, with MP2 in a quadruple-zeta one, in PySCF, 4 runs (2 to 15 atoms): 6 to 219 s each on 8 vCPUs (AMD EPYC).", "CCSD(T) of a molecule or a capped cluster in a triple-zeta basis, with MP2 in a quadruple-zeta one, in PySCF, 3 runs (17 atoms): 315 to 511 s each on 16 vCPUs (AMD EPYC)."]}